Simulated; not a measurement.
{"formula": "NbFeSb", "space_group": "F-43m", "property": "the elastic constants, and the bulk, shear and Young's moduli", "method": {"name": "small strains, starting from the crystal as relaxed in vdW-DF-cx", "program": "VASP 6.6.1", "run_in": "vdW-DF-cx", "as_run": ["VASP strained the relaxed crystal, in vdW-DF-cx."], "in_general": "The cell is strained slightly along each independent direction, its atoms are relaxed, and the elastic constants are read from the stresses, in the ground state's own method and magnetic order. The moduli are Hill's means for a dense polycrystal at 0 K. They say how a perfect crystal gives at first, and nothing of when it yields or breaks. Our DFT code, VASP or ABINIT gives the forces and stresses, and our own scripts fit the constants to them. Outside our DFT code they also relax the atoms, and they correct VASP's stress for its cutoff."}, "notes": ["VASP strained the relaxed crystal, in vdW-DF-cx."], "values": {"bulk_modulus_in_GPa": 181, "shear_modulus_in_GPa": 85, "Young's_modulus_in_GPa": 221}, "structure": {"cell": {"a": 5.9}, "sites": [["Nb", "4a", 0, 0, 0], ["Fe", "4c", 0.25, 0.25, 0.25], ["Sb", "4b", 0.5, 0.5, 0.5]], "relaxed_in": "vdW-DF-cx", "starting_structure": "a calculated one from the Materials Project"}, "notes_on_the_results": {"notes": ["Elastic constants in GPa (atoms relaxed under strains of about 1%): C₁₁ = 336, C₁₂ = 103, C₄₄ = 69.1.", "A polycrystal, by Hill's mean: bulk modulus 181 GPa, shear modulus 85.4 GPa, Young's modulus 221 GPa, Poisson's ratio 0.30."]}, "run_times": {"this_calculation": ["The learned potential PET-OMat, finite-difference Hessian to precondition DFT's relaxation, 2 runs (3 atoms): 10 to 11 s each on 4 vCPUs (AMD EPYC).", "VASP, vdW-DF-cx relaxation in a fixed cell for the elastic constants, 2 runs (3 atoms, 1,024 k-points, 3 steps): 2.2 to 2.4 min each on 16 vCPUs (AMD EPYC).", "Together these used 75 vCPU-minutes."]}}